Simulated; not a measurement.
{"formula": "Na3MoO4Cl", "space_group": "P4/nmm", "property": "relaxed structure and ground state", "method": {"name": "r²SCAN0", "program": "dft", "in_general": "The crystal is relaxed with density functional theory in a plane-wave PAW code, using r²SCAN0, a hybrid of r²SCAN with a quarter of exact exchange, with spin. DFT starts from a learned potential's guess (PET-MAD or PET-OMat) where that lies near the starting structure, and from the starting structure too where the guess goes far. A few collinear magnetic orders are tried wherever a moment survives, and the relaxation keeps the starting symmetry unless such an order lowers it. All this is at 0 K, for perfectly ordered crystals, without zero-point energy, spin–orbit coupling, a Hubbard U or long-range dispersion forces. Here r²SCAN relaxes each crystal first and searches its magnetic orders. r²SCAN0 then relaxes it again on a coarser k-mesh, and its energy is corrected to the usual mesh by the change that r²SCAN shows between the two. In HSE06, where we tested it, that leaves an error of about 2 meV per atom in an insulator, and up to 20 in a metal. Where both functionals give a crystal no moments and a gap of over 0.15 eV, and r²SCAN shows that the coarser mesh displaces its structure, that is corrected in the same way."}, "structure": {"origin_choice": 2, "cell": {"a": 7.418, "c": 5.288}, "sites": [["Na", "2c", 0.25, 0.25, 0.3565], ["Na", "4d", 0, 0, 0], ["Mo", "2b", 0.75, 0.25, 0.5], ["O", "8i", 0.25, 0.5611, 0.3006], ["Cl", "2c", 0.25, 0.25, 0.8416]], "relaxed_in": "r²SCAN0", "starting_structure": "a measured one from the Crystallography Open Database", "before_relaxation": {"space_group": "P4/nmm", "origin_choice": 2, "cell": {"a": 7.494, "c": 5.341}, "sites": [["Na", "2c", 0.25, 0.25, 0.3642], ["Na", "4d", 0, 0, 0], ["Mo", "2b", 0.75, 0.25, 0.5], ["O", "8i", 0.25, 0.5616, 0.3025], ["Cl", "2c", 0.25, 0.25, 0.8478]]}}, "values": {"volume_Å3_per_atom": 16.16, "density_g_per_cm3": 3.02, "formation_energy_eV_per_atom": -2.173, "band_gap_eV": 7.19, "least_direct_gap_eV": 7.22, "magnetic_order": "none"}, "measured": ["Measured at an unlisted temperature: a = 7.494 Å and c = 5.341 Å (Han et al., Journal of Solid State Chemistry, 2016; COD 1561543). The relaxed volume is 3.0% smaller. In the measured cell, the relaxed fractional coordinates put every atom within 0.05 Å of its measured place."], "notes_on_the_results": {"notes": ["Relaxed Na₃MoO₄Cl: space group P4/nmm, 18 atoms in the primitive cell, 16.16 Å³ per atom, 3.02 g/cm³", "Neighbours: Na1 has 4 O at 2.33 Å and 2 Cl at 2.56 and 2.72 Å [NaO₄Cl₂ octahedron, angles 83 to 97°]. Na2 has 4 O at 2.48 Å and 2 Cl at 2.75 Å [NaO₄Cl₂ octahedron, angles 79 to 101°]. Mo has 4 O at 1.75 Å [MoO₄ tetrahedron]. O has 1 Mo at 1.75 Å and 3 Na (1 at 2.33 and 2 at 2.48 Å). Cl has 6 Na (1 at 2.56, 1 at 2.72 and 4 at 2.75 Å). The shortest Na–Na distance is 3.23 Å and Na–Mo 3.72 Å.", "Formation energy: −2.173 eV per atom, from bcc Na (space group Im-3m), bcc Mo (space group Im-3m), O₂ molecules and Cl₂ molecules.", "Magnetism: no moments.", "r²SCAN had relaxed the crystal to 16.38 Å³ per atom.", "Band gap (r²SCAN0): 7.19 eV, indirect, from R to Γ. The least direct gap is 7.22 eV, at Γ. On this structure r²SCAN's gap is 5.00 eV, from A to Γ, and its least direct gap is 5.03 eV."]}, "run_times": {"this_calculation": ["r²SCAN single point, 4 runs (18 atoms): from 6 s (3×3×3 k-mesh) to 11 s (175 k-points) on 4 vCPUs (AMD EPYC), summing to 36 s.", "r²SCAN relaxation (18 atoms, 45 k-points, 4 steps): 8 s on 4 vCPUs (AMD EPYC).", "r²SCAN0 relaxation (18 atoms, 3×3×3 k-mesh, 5 steps): 34 s on 16 vCPUs (AMD EPYC).", "r²SCAN single point with band energies (18 atoms, 45 k-points, bands at 44 k-points): 9 s on 16 vCPUs (Intel Xeon).", "r²SCAN single point with band energies (18 atoms, 45 k-points, bands at 23 k-points): 9 s on 4 vCPUs (AMD EPYC).", "r²SCAN0 single point with band energies (18 atoms, 16 k-points, bands at 1 k-point): 24 s on 16 vCPUs (Intel Xeon).", "Together these used 21 vCPU-minutes."]}}